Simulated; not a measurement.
{"formula": "In5Sn2Bi5", "space_group": "C2/m", "property": "orbital make-up of the electronic states", "method": {"name": "r²SCAN+rVV10, with Löwdin's projections of the states", "program": "our DFT code", "known_error": "In our tests on 61 crystals, our DFT code and VASP agreed within 0.05 eV on a centre and 1 point on a share nine times in ten, but another choice of orbitals often changes a share by 10 to 60% of itself, and typically moves a centre by 0.1 eV, or by 0.3 for an early metal's d and 0.7 for a metal's p."}, "notes": ["Our DFT code projects the states on free atoms' orbitals, made orthogonal by Löwdin's method, and our own script averages over energy, so counts and shares are approximate.", "A shell's centre is the mean energy of the middle 80% of its filled states, over all its element's atoms, and its marks are the means around their 10% and 90% points. Its count includes its share of the bonds, so a formally empty shell has one too.", "Energies are from the Fermi level, and states are counted down to −17 eV. A shell may have gaps between its marks, so its centre is a mean and needn't be a level. Weight in a distant band can pull a mark far out, and the centre too.", "Densities of states are of both spins, and are converged to about 5%, except beside narrow peaks and in dips. Those at the Fermi level are averaged over about 0.1 eV, so beside a steep edge they take in its tail.", "The rest of the states lies in shells that aren't named, such as most elements' outer s, or in no orbital, as between the atoms.", "These states are calculated without spin–orbit coupling, which would split Bi 6p, In 5p and Sn 5p."], "caution": "The crystal's structure or ground state is in some doubt; see the notes after the results.", "values": {"filled_shells": {"In 5s": {"electrons_per_atom": 1.5, "centre_eV": -4.44, "lower_mark_eV": -7.5, "upper_mark_eV": -1.1}, "In 5p": {"electrons_per_atom": 1.6, "centre_eV": null, "lower_mark_eV": null, "upper_mark_eV": -0.6}, "Sn 5s": {"electrons_per_atom": 1.6, "centre_eV": -6.6, "lower_mark_eV": -9.4, "upper_mark_eV": -1.9}, "Sn 5p": {"electrons_per_atom": 2.3, "centre_eV": -3.07, "lower_mark_eV": null, "upper_mark_eV": -0.6}, "Bi 6s": {"electrons_per_atom": 1.8, "centre_eV": -10.75, "lower_mark_eV": -12.4, "upper_mark_eV": -4.9}, "Bi 6p": {"electrons_per_atom": 3.0, "centre_eV": -2.82, "lower_mark_eV": -7.0, "upper_mark_eV": -0.6}}, "states_at_the_fermi_level_per_eV_per_atom": 0.52, "mean_states_per_eV_per_atom_in_ranges_from_the_fermi_level": {"−1.5 to 0 eV": 0.5, "−0.3 to 0 eV": 0.48, "0 to 0.3 eV": 0.51, "0 to 1.5 eV": 0.51}, "shares_at_the_fermi_level_percent": {"Bi 6p": 43, "In 5p": 26, "Sn 5p": 13, "In 5s": 9, "Bi 6s": 3, "Sn 5s": 3, "the rest": 3}, "states_at_the_fermi_level_per_eV_per_atom_of_its_element": {"In 5s": 0.12, "In 5p": 0.33, "Sn 5s": 0.095, "Sn 5p": 0.41, "Bi 6s": 0.041, "Bi 6p": 0.54}}, "structure": {"cell": {"a": 11.89, "b": 5.439, "c": 11.631, "beta": 113.09}, "sites": [["In", "2a", 0, 0, 0], ["In", "4i", 0.221, 0, 0.5503], ["In", "4i", 0.2405, 0, 0.2593], ["Sn", "4i", 0.464, 0, 0.7963], ["Bi", "2d", 0, 0.5, 0.5], ["Bi", "4i", 0.028, 0, 0.6965], ["Bi", "4i", 0.2972, 0, 0.9499]], "relaxed_in": "r²SCAN+rVV10", "starting_structure": "a calculated one from the Alexandria database"}, "ground_state": {"method": "r²SCAN+rVV10", "program": "our DFT code", "energy_above_hull_meV_per_atom": 120, "magnetic_order": "none"}, "notes_on_the_results": {"notes": ["Part of In 5p lies far down, among the s bands, which pull its lower mark down to −10.7 eV, and can pull its centre too, which comes out at −3.89 eV, so neither is given as a value.", "Part of Sn 5p lies far down, among the s bands, which pull its lower mark down to −8.9 eV, so that isn't given as a value.", "Within 1.5 eV of the Fermi level the density of states, per eV and atom and averaged over about 0.1 eV, is highest (0.57) at −0.80 eV. Within 1.5 eV of the Fermi level it is lowest (0.47) at −1.25 eV.", "The remaining notes are on the crystal's structure and ground state.", "Started from a learned potential's guess instead, DFT relaxes the crystal into another form, with space group C2/m and 29.80 Å³ per atom, which is 14 meV per atom lower, and which the energy above the hull doesn't count."]}, "run_times": {"this_property": ["Our DFT code, r²SCAN+rVV10 single point with density of states (12 atoms, 8×8×8 k-mesh, 14×14×14 k-mesh for the density of states): 2.5 min on 16 vCPUs (AMD EPYC)."]}}